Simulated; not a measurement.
{"material": "monolayer antimonene on AuIn₂(111)", "family": "contacts to monolayer semiconductors", "design": {"channel": "antimonene", "contact": "AuIn2", "face": null}, "system": "monolayer antimonene on AuIn₂(111)", "channel": "antimonene", "contact": "AuIn₂", "contact_structure": "fluorite", "contact_face": "(111)", "method": "One unstrained sheet on a slab of the contact, relaxed in r²SCAN+rVV10 by our DFT code, with 0.1 eV of Gaussian smearing, from a structure that the learned potential PET-MAD had chosen and relaxed. The free sheet's HSE06 band edges, with spin–orbit shifts from r²SCAN in VASP, are placed by the electrostatic potential at the sheet's innermost atoms. The values are the cells' weighted mean.", "check_against_measurements": {"summary": "Against published spectra of 18 monolayers on clean conductors (such as those of Bruix et al.), hole barriers were 0.20 eV off (root mean square, and 0.64 at worst), and the change from one channel to another 0.13 eV off, while three monolayer transistors' electron barriers (Xing et al. and Liu et al.) were 0.16 to 0.63 eV under the calculated ones. The change from one contact to another is much less sure: in those spectra it was 0.23 eV off, no better than predicting no change (0.20), and in devices, mostly of thicker flakes that were calculated as one sheet, it was 0.34 eV off against 0.42, a gain that rests on one laboratory's series, with only 5 of 14 large calculated changes measured at half their size or more. One more measured contact gave no result, as its relaxation didn't settle. A later comparison, with one spectrum each of MoSSe, WSSe, PtTe₂, phosphorene, arsenene and PbI₂ (such as that of Sakano et al.), was worse: their hole barriers were 0.38 eV off (0.73 for phosphorene), and a change of channel 0.41 eV, against 0.73 for predicting none. Beyond those, only the dichalcogenides of Mo and W, PtSe₂, InSe and GaSe were compared. The other properties, the metallic compounds and most of the other contacts weren't.", "properties": {"electron barrier": {"bar": "missed, with an error of 0.23 eV in a change of contact in spectra, against 0.20 for predicting no change, though it met the bar in devices and, over all the spectra, for a change of channel", "least_change_taken_as_resolved": "0.45 eV"}, "hole barrier": {"bar": "missed, with an error of 0.23 eV in a change of contact in spectra, against 0.20 for predicting no change, though it met the bar in devices and, over all the spectra, for a change of channel", "least_change_taken_as_resolved": "0.45 eV"}}, "failed": {"a barrier's change between two contacts, against spectra": "an error in a change of 0.23 eV, against a bar of 0.40 and 0.20 for predicting no change, though it beat that against devices"}}, "limits": "This is an ideal, clean and static contact to an undoped sheet, unlike a metal that is evaporated straight onto one. The free sheet's edges are moved rigidly, which leaves out the contact's screening of the gap and the mixing of their states. Barriers read from transistors can be far lower. Only pure Fe, Co and Ni have spin, and no charge density wave is looked for, though a contact's free top layer can relax into one. The sheet can shift one thin slab's work function by up to about 0.3 eV.", "caution": "Some of these results are doubtful; see the notes after them.", "definitions": "The electron barrier is the sheet's conduction edge less the Fermi level, and the hole barrier the Fermi level less its valence edge. The spacing is between the two facing planes of atoms. The work of separation parts the two without letting either relax.", "free_sheet": {"structure": "buckled honeycomb", "lattice_A": [4.071, 4.071], "ionisation_energy_eV": 4.9, "electron_affinity_eV": 3.431}, "values": {"electron_barrier_eV": 0.702, "hole_barrier_eV": 0.767, "work_function_of_slab_underside_eV": 4.226, "vacuum_level_change_on_adding_sheet_eV": -0.04, "rigid_work_of_separation_J_per_m2": 0.537, "spacing_between_outer_planes_A": 2.666}, "cells": [{"contact_thickness": "9 planes", "contact_strains": [-0.0001, -0.0001], "area_A2": 129.15, "weight": 0.5, "values": {"electron_barrier_eV": 0.694, "hole_barrier_eV": 0.775, "work_function_of_slab_underside_eV": 4.216, "vacuum_level_change_on_adding_sheet_eV": -0.035, "rigid_work_of_separation_J_per_m2": 0.541, "spacing_between_outer_planes_A": 2.648}, "largest_force_eV_per_A": 0.016, "structure_from_learned_potential": {"cell_A": [[12.212, 0.0, 0.0], [-6.106, 10.576, 0.0], [0.0, 0.0, 27.986]], "symbols": ["Sb", "Sb", "Sb", "Sb", "Sb", "Sb", "Sb", "Sb", "Sb", "Sb", "Sb", "Sb", "Sb", "Sb", "Sb", "Sb", "Sb", "Sb", "In", "In", "In", "In", "In", "In", "In", "Au", "Au", "Au", "Au", "Au", "Au", "Au", "In", "In", "In", "In", "In", "In", "In", "In", "In", "In", "In", "In", "In", "In", "Au", "Au", "Au", "Au", "Au", "Au", "Au", "In", "In", "In", "In", "In", "In", "In", "In", "In", "In", "In", "In", "In", "In", "Au", "Au", "Au", "Au", "Au", "Au", "Au", "In", "In", "In", "In", "In", "In", "In"], "positions_A": [[6.601, 4.202, 19.056], [8.628, 5.282, 20.77], [4.599, 7.652, 19.304], [6.634, 8.888, 20.905], [2.651, 11.223, 19.057], [4.581, 12.58, 20.773], [10.763, 4.288, 19.044], [12.691, 5.387, 20.969], [8.737, 7.721, 19.302], [10.775, 8.904, 20.908], [6.631, 11.251, 19.306], [8.69, 12.485, 20.91], [14.749, 4.287, 19.303], [16.899, 5.324, 20.976], [12.875, 7.773, 19.309], [14.849, 9.003, 20.986], [10.746, 11.312, 19.317], [12.919, 12.43, 20.783], [0.007, 0.015, 16.397], [4.37, 1.502, 16.394], [0.832, 4.5, 16.538], [-2.631, 7.549, 16.396], [8.719, 3.027, 16.654], [5.275, 6.027, 16.546], [1.738, 9.106, 16.542], [3.495, 4.045, 15.58], [7.863, 5.522, 15.517], [4.351, 8.562, 15.582], [6.992, 1.029, 15.523], [0.011, 7.038, 15.579], [-3.486, 10.072, 15.529], [-0.9, 2.517, 15.52], [1.745, 2.014, 14.61], [6.106, 3.525, 14.61], [2.617, 6.547, 14.61], [-0.872, 9.569, 14.61], [-1.745, 5.036, 14.61], [6.978, 8.058, 14.61], [9.595, 0.504, 14.61], [4.361, 8.561, 12.687], [-3.489, 10.072, 12.687], [-0.872, 2.518, 12.687], [7.85, 5.54, 12.687], [6.978, 1.007, 12.687], [3.489, 4.029, 12.687], [0.0, 7.05, 12.687], [1.745, 2.014, 11.739], [6.106, 3.525, 11.739], [2.617, 6.547, 11.739], [-0.872, 9.569, 11.739], [-1.745, 5.036, 11.739], [6.978, 8.058, 11.739], [9.595, 0.504, 11.739], [0.0, 0.0, 10.738], [4.361, 1.511, 10.738], [0.872, 4.532, 10.738], [-2.617, 7.554, 10.738], [8.723, 3.022, 10.738], [5.234, 6.043, 10.738], [1.745, 9.065, 10.738], [2.617, 6.547, 8.856], [6.978, 8.058, 8.856], [9.595, 0.504, 8.856], [6.106, 3.525, 8.856], [-0.872, 9.569, 8.856], [1.745, 2.014, 8.856], [-1.745, 5.036, 8.856], [0.0, 0.0, 7.842], [4.361, 1.511, 7.842], [0.872, 4.532, 7.842], [-2.617, 7.554, 7.842], [8.723, 3.022, 7.842], [5.234, 6.043, 7.842], [1.745, 9.065, 7.842], [4.361, 8.561, 7.0], [-3.489, 10.072, 7.0], [-0.872, 2.518, 7.0], [7.85, 5.54, 7.0], [6.978, 1.007, 7.0], [3.489, 4.029, 7.0], [0.0, 7.05, 7.0]]}, "structure_after_dft": {"cell_A": [[12.212, 0.0, 0.0], [-6.106, 10.576, 0.0], [0.0, 0.0, 27.986]], "symbols": ["Sb", "Sb", "Sb", "Sb", "Sb", "Sb", "Sb", "Sb", "Sb", "Sb", "Sb", "Sb", "Sb", "Sb", "Sb", "Sb", "Sb", "Sb", "In", "In", "In", "In", "In", "In", "In", "Au", "Au", "Au", "Au", "Au", "Au", "Au", "In", "In", "In", "In", "In", "In", "In", "In", "In", "In", "In", "In", "In", "In", "Au", "Au", "Au", "Au", "Au", "Au", "Au", "In", "In", "In", "In", "In", "In", "In", "In", "In", "In", "In", "In", "In", "In", "Au", "Au", "Au", "Au", "Au", "Au", "Au", "In", "In", "In", "In", "In", "In", "In"], "positions_A": [[6.594, 4.182, 18.91], [8.609, 5.285, 20.606], [4.597, 7.685, 19.128], [6.604, 8.9, 20.748], [2.662, 11.212, 18.913], [4.588, 12.579, 20.609], [10.751, 4.295, 18.906], [12.709, 5.381, 20.781], [8.691, 7.732, 19.178], [10.773, 8.871, 20.745], [6.662, 11.274, 19.185], [8.718, 12.498, 20.746], [14.776, 4.272, 19.133], [16.888, 5.341, 20.78], [12.838, 7.743, 19.133], [14.831, 8.974, 20.789], [10.749, 11.265, 19.187], [12.916, 12.407, 20.613], [-0.008, 0.009, 16.339], [4.372, 1.514, 16.336], [0.821, 4.506, 16.462], [-2.62, 7.541, 16.34], [8.72, 3.024, 16.58], [5.281, 6.012, 16.466], [1.746, 9.122, 16.463], [3.487, 4.045, 15.543], [7.867, 5.519, 15.474], [4.348, 8.552, 15.546], [6.987, 1.032, 15.475], [0.016, 7.043, 15.544], [-3.49, 10.071, 15.507], [-0.901, 2.514, 15.476], [1.745, 2.014, 14.638], [6.106, 3.525, 14.638], [2.617, 6.547, 14.638], [-0.872, 9.569, 14.638], [-1.745, 5.036, 14.638], [6.978, 8.058, 14.638], [9.595, 0.504, 14.638], [4.361, 8.561, 12.688], [-3.489, 10.072, 12.688], [-0.872, 2.518, 12.688], [7.85, 5.54, 12.688], [6.978, 1.007, 12.688], [3.489, 4.029, 12.688], [0.0, 7.05, 12.688], [1.745, 2.014, 11.803], [6.106, 3.525, 11.803], [2.617, 6.547, 11.803], [-0.872, 9.569, 11.803], [-1.745, 5.036, 11.803], [6.978, 8.058, 11.803], [9.595, 0.504, 11.803], [0.0, 0.0, 10.819], [4.361, 1.511, 10.819], [0.872, 4.532, 10.819], [-2.617, 7.554, 10.819], [8.723, 3.022, 10.819], [5.234, 6.043, 10.819], [1.745, 9.065, 10.819], [2.617, 6.547, 8.941], [6.978, 8.058, 8.941], [9.595, 0.504, 8.941], [6.106, 3.525, 8.941], [-0.872, 9.569, 8.941], [1.745, 2.014, 8.941], [-1.745, 5.036, 8.941], [0.0, 0.0, 8.007], [4.361, 1.511, 8.007], [0.872, 4.532, 8.007], [-2.617, 7.554, 8.007], [8.723, 3.022, 8.007], [5.234, 6.043, 8.007], [1.745, 9.065, 8.007], [4.361, 8.561, 7.078], [-3.489, 10.072, 7.078], [-0.872, 2.518, 7.078], [7.85, 5.54, 7.078], [6.978, 1.007, 7.078], [3.489, 4.029, 7.078], [0.0, 7.05, 7.078]]}}, {"contact_thickness": "12 planes", "contact_strains": [-0.0001, -0.0001], "area_A2": 129.15, "weight": 0.5, "values": {"electron_barrier_eV": 0.71, "hole_barrier_eV": 0.759, "work_function_of_slab_underside_eV": 4.235, "vacuum_level_change_on_adding_sheet_eV": -0.045, "rigid_work_of_separation_J_per_m2": 0.533, "spacing_between_outer_planes_A": 2.685}, "largest_force_eV_per_A": 0.014, "structure_from_learned_potential": {"cell_A": [[12.212, 0.0, 0.0], [-6.106, 10.576, 0.0], [0.0, 0.0, 31.794]], "symbols": ["Sb", "Sb", "Sb", "Sb", "Sb", "Sb", "Sb", "Sb", "Sb", "Sb", "Sb", "Sb", "Sb", "Sb", "Sb", "Sb", "Sb", "Sb", "In", "In", "In", "In", "In", "In", "In", "Au", "Au", "Au", "Au", "Au", "Au", "Au", "In", "In", "In", "In", "In", "In", "In", "In", "In", "In", "In", "In", "In", "In", "Au", "Au", "Au", "Au", "Au", "Au", "Au", "In", "In", "In", "In", "In", "In", "In", "In", "In", "In", "In", "In", "In", "In", "Au", "Au", "Au", "Au", "Au", "Au", "Au", "In", "In", "In", "In", "In", "In", "In", "In", "In", "In", "In", "In", "In", "In", "Au", "Au", "Au", "Au", "Au", "Au", "Au", "In", "In", "In", "In", "In", "In", "In"], "positions_A": [[6.618, 4.202, 22.866], [8.638, 5.281, 24.588], [4.626, 7.654, 23.12], [6.66, 8.897, 24.718], [2.673, 11.228, 22.863], [4.603, 12.581, 24.583], [10.779, 4.294, 22.86], [12.709, 5.396, 24.78], [8.758, 7.72, 23.119], [10.796, 8.912, 24.719], [6.653, 11.255, 23.112], [8.706, 12.501, 24.717], [14.767, 4.302, 23.111], [16.921, 5.325, 24.792], [12.896, 7.783, 23.12], [14.873, 9.01, 24.794], [10.764, 11.322, 23.13], [12.943, 12.43, 24.594], [0.005, 0.012, 20.208], [4.37, 1.5, 20.21], [0.834, 4.502, 20.358], [-2.629, 7.55, 20.21], [8.724, 3.027, 20.468], [5.273, 6.025, 20.364], [1.736, 9.11, 20.359], [3.494, 4.042, 19.395], [7.862, 5.524, 19.331], [4.347, 8.559, 19.393], [6.992, 1.031, 19.335], [0.013, 7.038, 19.39], [-3.486, 10.072, 19.34], [-0.896, 2.518, 19.334], [1.745, 2.014, 18.435], [6.106, 3.525, 18.435], [2.617, 6.547, 18.435], [-0.872, 9.569, 18.435], [-1.745, 5.036, 18.435], [6.978, 8.058, 18.435], [9.595, 0.504, 18.435], [4.361, 8.561, 16.497], [-3.489, 10.072, 16.497], [-0.872, 2.518, 16.497], [7.85, 5.54, 16.497], [6.978, 1.007, 16.497], [3.489, 4.029, 16.497], [0.0, 7.05, 16.497], [1.745, 2.014, 15.574], [6.106, 3.525, 15.574], [2.617, 6.547, 15.574], [-0.872, 9.569, 15.574], [-1.745, 5.036, 15.574], [6.978, 8.058, 15.574], [9.595, 0.504, 15.574], [0.0, 0.0, 14.566], [4.361, 1.511, 14.566], [0.872, 4.532, 14.566], [-2.617, 7.554, 14.566], [8.723, 3.022, 14.566], [5.234, 6.043, 14.566], [1.745, 9.065, 14.566], [2.617, 6.547, 12.714], [6.978, 8.058, 12.714], [9.595, 0.504, 12.714], [6.106, 3.525, 12.714], [-0.872, 9.569, 12.714], [1.745, 2.014, 12.714], [-1.745, 5.036, 12.714], [0.0, 0.0, 11.719], [4.361, 1.511, 11.719], [0.872, 4.532, 11.719], [-2.617, 7.554, 11.719], [8.723, 3.022, 11.719], [5.234, 6.043, 11.719], [1.745, 9.065, 11.719], [4.361, 8.561, 10.749], [-3.489, 10.072, 10.749], [-0.872, 2.518, 10.749], [7.85, 5.54, 10.749], [6.978, 1.007, 10.749], [3.489, 4.029, 10.749], [0.0, 7.05, 10.749], [0.872, 4.532, 8.851], [5.234, 6.043, 8.851], [1.745, 9.065, 8.851], [4.361, 1.511, 8.851], [-2.617, 7.554, 8.851], [0.0, 0.0, 8.851], [8.723, 3.022, 8.851], [4.361, 8.561, 7.844], [-3.489, 10.072, 7.844], [-0.872, 2.518, 7.844], [7.85, 5.54, 7.844], [6.978, 1.007, 7.844], [3.489, 4.029, 7.844], [0.0, 7.05, 7.844], [2.617, 6.547, 7.0], [6.978, 8.058, 7.0], [9.595, 0.504, 7.0], [6.106, 3.525, 7.0], [-0.872, 9.569, 7.0], [1.745, 2.014, 7.0], [-1.745, 5.036, 7.0]]}, "structure_after_dft": {"cell_A": [[12.212, 0.0, 0.0], [-6.106, 10.576, 0.0], [0.0, 0.0, 31.794]], "symbols": ["Sb", "Sb", "Sb", "Sb", "Sb", "Sb", "Sb", "Sb", "Sb", "Sb", "Sb", "Sb", "Sb", "Sb", "Sb", "Sb", "Sb", "Sb", "In", "In", "In", "In", "In", "In", "In", "Au", "Au", "Au", "Au", "Au", "Au", "Au", "In", "In", "In", "In", "In", "In", "In", "In", "In", "In", "In", "In", "In", "In", "Au", "Au", "Au", "Au", "Au", "Au", "Au", "In", "In", "In", "In", "In", "In", "In", "In", "In", "In", "In", "In", "In", "In", "Au", "Au", "Au", "Au", "Au", "Au", "Au", "In", "In", "In", "In", "In", "In", "In", "In", "In", "In", "In", "In", "In", "In", "Au", "Au", "Au", "Au", "Au", "Au", "Au", "In", "In", "In", "In", "In", "In", "In"], "positions_A": [[6.615, 4.177, 22.78], [8.626, 5.295, 24.472], [4.633, 7.686, 22.983], [6.615, 8.917, 24.624], [2.685, 11.226, 22.779], [4.611, 12.577, 24.471], [10.755, 4.3, 22.774], [12.721, 5.398, 24.622], [8.7, 7.749, 23.048], [10.79, 8.863, 24.624], [6.698, 11.284, 23.047], [8.749, 12.511, 24.626], [14.785, 4.267, 22.985], [16.894, 5.335, 24.626], [12.851, 7.761, 22.988], [14.866, 8.974, 24.628], [10.761, 11.256, 23.055], [12.929, 12.41, 24.477], [-0.004, 0.006, 20.179], [4.368, 1.511, 20.176], [0.821, 4.509, 20.284], [-2.619, 7.547, 20.178], [8.723, 3.024, 20.387], [5.279, 6.011, 20.285], [1.749, 9.121, 20.283], [3.492, 4.043, 19.322], [7.87, 5.527, 19.27], [4.347, 8.557, 19.322], [6.98, 1.032, 19.27], [0.012, 7.04, 19.321], [-3.489, 10.072, 19.289], [-0.895, 2.507, 19.27], [1.745, 2.014, 18.412], [6.106, 3.525, 18.412], [2.617, 6.547, 18.412], [-0.872, 9.569, 18.412], [-1.745, 5.036, 18.412], [6.978, 8.058, 18.412], [9.595, 0.504, 18.412], [4.361, 8.561, 16.477], [-3.489, 10.072, 16.477], [-0.872, 2.518, 16.477], [7.85, 5.54, 16.477], [6.978, 1.007, 16.477], [3.489, 4.029, 16.477], [0.0, 7.05, 16.477], [1.745, 2.014, 15.567], [6.106, 3.525, 15.567], [2.617, 6.547, 15.567], [-0.872, 9.569, 15.567], [-1.745, 5.036, 15.567], [6.978, 8.058, 15.567], [9.595, 0.504, 15.567], [0.0, 0.0, 14.612], [4.361, 1.511, 14.612], [0.872, 4.532, 14.612], [-2.617, 7.554, 14.612], [8.723, 3.022, 14.612], [5.234, 6.043, 14.612], [1.745, 9.065, 14.612], [2.617, 6.547, 12.72], [6.978, 8.058, 12.72], [9.595, 0.504, 12.72], [6.106, 3.525, 12.72], [-0.872, 9.569, 12.72], [1.745, 2.014, 12.72], [-1.745, 5.036, 12.72], [0.0, 0.0, 11.793], [4.361, 1.511, 11.793], [0.872, 4.532, 11.793], [-2.617, 7.554, 11.793], [8.723, 3.022, 11.793], [5.234, 6.043, 11.793], [1.745, 9.065, 11.793], [4.361, 8.561, 10.814], [-3.489, 10.072, 10.814], [-0.872, 2.518, 10.814], [7.85, 5.54, 10.814], [6.978, 1.007, 10.814], [3.489, 4.029, 10.814], [0.0, 7.05, 10.814], [0.872, 4.532, 8.938], [5.234, 6.043, 8.938], [1.745, 9.065, 8.938], [4.361, 1.511, 8.938], [-2.617, 7.554, 8.938], [0.0, 0.0, 8.938], [8.723, 3.022, 8.938], [4.361, 8.561, 7.986], [-3.489, 10.072, 7.986], [-0.872, 2.518, 7.986], [7.85, 5.54, 7.986], [6.978, 1.007, 7.986], [3.489, 4.029, 7.986], [0.0, 7.05, 7.986], [2.617, 6.547, 7.022], [6.978, 8.058, 7.022], [9.595, 0.504, 7.022], [6.106, 3.525, 7.022], [-0.872, 9.569, 7.022], [1.745, 2.014, 7.022], [-1.745, 5.036, 7.022]]}}], "notes_on_the_results": {"notes": ["some of the sheet's atoms lie about a bond's length from the contact's, so mixed states may lie in its gap"]}, "run_times": ["starting structure from the learned potential PET-MAD, 2 runs (81 to 102 atoms): 53 to 75 s each on 16 vCPUs (AMD EPYC).", "r²SCAN+rVV10 relaxation in our DFT code (81 atoms): 680 s on 16 vCPUs (AMD EPYC).", "r²SCAN+rVV10 single point in our DFT code, 2 runs (81 to 102 atoms): 190 to 201 s each on 60 vCPUs (Intel Xeon).", "r²SCAN+rVV10 single points on the whole and its two parts in our DFT code (81 atoms): 181 s on 16 vCPUs (AMD EPYC).", "r²SCAN+rVV10 relaxation in our DFT code (102 atoms): 814 s on 60 vCPUs (Intel Xeon).", "r²SCAN+rVV10 single points on the whole and its two parts in our DFT code (102 atoms): 323 s on 60 vCPUs (Intel Xeon)."]}